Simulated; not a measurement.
{"formula": "Zn3BeTe4", "space_group": "P-43m", "property": "core-level shift in X-ray photoemission", "of": {"line": "Zn 2p", "reference": "zinc, in space group 194"}, "method": {"name": "r²SCAN without spin–orbit coupling, with a core electron taken out of one atom in a supercell of 32 atoms, and the valence electrons relaxed (ΔSCF). Our own script subtracts the reference crystal's result", "program": "VASP 6.6.1, with our DFT code and pydefect 0.10.1 for a charged supercell's images", "known_error": "In our tests on 31 lines of mostly covalent crystals with a gap and no oxygen or halogen, it missed the measured shifts by 0.3 eV on average, usually too high, and by about 0.9 in diamond, AlN and ZnS, while in ionic oxides most shifts were about 1 eV too high."}, "notes": ["The hole leaves the supercell charged. The screening part includes a correction of +0.29 eV for its periodic images, with the electrons' permittivity of 7.6 that our DFT code gives in r²SCAN.", "Counted from the valence band's top, as the known error's measurements of such crystals are too, a shift tells as much of that top as of the atom's charge. Counted from the Fermi level, as most spectra are, the line would lie higher by up to that top's real distance from the conduction band. The top is r²SCAN's, whose error differs between kinds of state, so a small shift between two crystals with unlike tops may be the functional's.", "If the valence band's top is mainly of the p states of Te, spin–orbit coupling would raise it, and the shift with it, by tenths of an eV.", "A positive shift is a higher binding energy than the reference's. The initial-state part is from the level's depth in the ground state, and the screening part is positive where the hole is screened less well than in the reference. Satellites, vibrations and surfaces are left out.", "The level's depth is from the crystal's own cell, and the screening part from two runs of the supercell with the same settings, with the hole and without. There the hole's atom is a species of its own, and the others may have softer PAW files.", "The reference was calculated at its measured structure.", "The remaining notes are on the crystal's structure and ground state.", "The gap in r²SCAN+rVV10 is typically 20 to 30% too narrow, by our tests.", "With spin–orbit coupling a gap in r²SCAN+rVV10 is usually too narrow, so it needn't be nearer the real one than the gap without."], "structure": {"cell": {"a": 5.972}, "sites": [["Zn", "3c", 0, 0.5, 0.5], ["Be", "1a", 0, 0, 0], ["Te", "4e", 0.2393, 0.2393, 0.2393]], "relaxed_in": "r²SCAN+rVV10", "starting_structure": "a calculated one, made by putting other elements into a structure from the Materials Project or the Crystallography Open Database and relaxing it with the learned potential PET-OMat"}, "values": {"binding_energy_from_the_valence_band_top_eV": 1021.61, "binding_energy_shift_eV": -0.19, "initial_state_part_eV": -1.07, "screening_part_eV": 0.88, "counted_from": "the valence band's top", "reference_counted_from": "the Fermi level"}, "ground_state": {"method": "r²SCAN+rVV10", "program": "our DFT code", "energy_above_hull_meV_per_atom": 12, "magnetic_order": "none"}, "run_times": {"this_property": ["Our DFT code, r²SCAN DFPT permittivity and Born charges with their ground state (8 atoms, 5×5×5 k-mesh, further k-points of its own for the field's response): 41 s on 4 vCPUs (Intel Xeon 6975P-C).", "pydefect, image-charge correction: 3 s on 4 vCPUs (AMD EPYC).", "Its runs, timed or not, include those on its reference."]}}